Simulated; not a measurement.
{"formula": "Sr3SnN", "space_group": "Pm-3m", "property": "magnetic ground state among collinear orders", "method": {"name": "r²SCAN+rVV10", "program": "dft", "known_error": "On metals with no moment on V to Ni or in an f shell in our tests, it told rightly whether a magnet has a net moment or is an antiferromagnet in 4 of 7, gave moments to 7 of 18 that have no magnetic order, and made weak magnets' moments several times too large. Its competing phases and elements may have used one too. Put on one zero, their energies agreed within 0.13 meV per atom in nine of ten, but about one magnetic run in fifty ended in another state."}, "notes": ["The moments are spins alone, and a site's is that within a sphere whose radius is about 0.4 of its atom's shortest bond.", "The values with spin–orbit coupling rest on a further run, with no atom moved and the spins started along c. All the others leave it out."], "caution": "Some of these results are doubtful; see the notes after them.", "values": {"magnetic_order": "ferromagnetic", "kind_of_order_is_decided_in_this_method": false, "net_moment_μB_per_formula_unit": 0.4, "magnetisation_T": 0.033, "site_moments_μB": {"Sn": 0.21}, "spin_polarisation_at_fermi_level_percent": -36, "with_spin_orbit": {"sizes_of_spin_moments_μB": {"Sn": 0.0}, "net_spin_moment_μB_per_formula_unit": 0.0}, "without_it_on_the_same_k_points": {"sizes_of_spin_moments_μB": {"Sn": 0.21}, "net_spin_moment_μB_per_formula_unit": 0.37}, "list_of_orders": [{"order": "parallel spins", "energy_meV_per_magnetic_atom": -4.3}, {"order": "no moments", "energy_meV_per_magnetic_atom": 0}]}, "structure": {"cell": {"a": 5.212}, "sites": [["Sr", "3c", 0, 0.5, 0.5], ["Sn", "1a", 0, 0, 0], ["N", "1b", 0.5, 0.5, 0.5]], "relaxed_in": "r²SCAN+rVV10", "starting_structure": "a calculated one, made by putting other elements into a structure from the Materials Project or the Crystallography Open Database and relaxing it with the learned potential PET-OMat"}, "ground_state": {"method": "r²SCAN+rVV10", "program": "dft", "energy_above_hull_meV_per_atom": 10}, "notes_on_the_results": {"notes": ["By their coarse meshes of k-points, the list's energies can be several meV off.", "The polarisation is averaged over about 0.1 eV, and is negative since it favours the minority spin.", "The magnetic order is undecided, since the lowest states are too close to rank with confidence. One of them has no moments, and the values are for another. DFT often gives a metal weak moments that the real one lacks, so this one's may not be real.", "This is the lowest state found from five collinear starts. The list's distances and energies, per Sn, are from rougher runs with fewer k-points, on the structure relaxed from parallel spins. With the full k-points, and relaxed only where that promised a gain, the best other state lies 3.7 meV per Sn higher.", "Its states at the Fermi level have no value with spin–orbit coupling, since the ground state and the further runs with it and without it don't all have the same net moment, which may or may not be the coupling's doing.", "The moments vanish in a run with spin–orbit coupling, so the magnetic order that is given may exist only without it."]}}